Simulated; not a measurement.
{"reaction": "GeF4(NMe3) → GeF4 + NMe3", "what": "Loss of NMe3 from tetrafluoro(trimethylamine)germanium as a neutral molecule, in the gas", "ligands": {"NMe3": "trimethylamine"}, "about": "Each species is calculated as one uncharged molecule in vacuum, in its lowest form found, whatever its form in a real solid, liquid or vapour. Molecules are chosen to fill series, and some have never been made.", "series": ["Loss of NMe3 from MF4(NMe3) as a neutral molecule, in the gas", "Loss of L from GeF4L as a neutral molecule, in the gas"], "method": {"program": "The DFT code, in Gaussian basis sets, with all electrons and scalar relativity (X2C).", "structures": "Shapes, conformers and spins were searched with the learned potential OrbMol-v2. The lowest few of each spin were then relaxed in PBE0-D3(BJ), which also gave the harmonic vibrations. That used x2c-TZVPPall on C and H, and the energies' basis on other atoms.", "energies": "Single points on those structures, each with a search for lower electronic states, in x2c-TZVPPall (quadruple zeta from K on) with added diffuse functions, and with no counterpoise correction. Open shells are unrestricted, and so is a singlet where that lowers it. Each species has the spin that is lowest in ωB97M-V, which is the main method. ωB97M(2) is a double hybrid.", "CCSD(T)": "On restricted Hartree–Fock orbitals, in x2c-TZVPPall, plus MP2's change on going to x2c-QZVPPall with added diffuse functions. Hf to Hg instead have cc-pwCVTZ-PP and cc-pwCVQZ-PP, with core potentials. The valence is correlated, with any shells just under it, and the rest is frozen. It isn't extrapolated to a complete basis.", "thermal_terms": "An ideal gas at 1 bar, of rigid rotors with PBE0-D3(BJ)'s unscaled harmonic vibrations. The entropy of modes under about 100 cm⁻¹ is damped by Grimme's formula. Only one conformer counts, so entropies and free energies of floppy molecules are rough. All the methods share these terms, and the spin–orbit shift.", "charges_and_bond_orders": "Intrinsic charges and spin populations come from the DFT code's own form of intrinsic atomic orbitals, and bond orders are Wiberg–Mayer indices in similar orbitals.", "spin_orbit_coupling": "Only degenerate radicals' first-order lowering is counted, from their PBE0 orbitals, or for a free atom from the DFT code's built-in PBE atom."}, "check_against_measurements": "This reaction counts as unchecked, as the check had too few cases like it. On 25 measured binding enthalpies of neutral ligands (mostly CO on transition metals, and amines and ethers on group 13), ωB97M-V is off by a mean of 13 kJ/mol (12%), and misses the marks that were set beforehand.", "check_of_the_search": "Of 139 random reactions that were searched again, with 2.5 times the effort and other random starts, 0 of 263 species and 2 of 32 saddles came out over 4 kJ/mol lower. The largest fall in a barrier was 41 kJ/mol (13%). The reaction enthalpies moved by a mean of 0.1 kJ/mol (0.04%). That leaves out 1 whose repeat hadn't ended.", "products_less_reactants": {"enthalpy_at_298_K_kJ_per_mol": {"ωB97M-V": 94.1, "PBE0-D3(BJ)": 86.1, "r²SCAN-D4": 96.6, "ωB97M(2)": 93.6, "CCSD(T)": 94.6}, "agreement": "The 5 values agree on its sign. They span 11 kJ/mol, or 11% of ωB97M-V's.", "its_parts_kJ_per_mol": {"ωB97M-V electronic energy": 104.3, "spin–orbit shift": 0.0, "PBE0-D3(BJ) zero-point energy": -11.5, "heating to 298 K": 1.3}, "PBE0-D3(BJ)_entropy_at_298_K_J_per_mol_K": 170, "ωB97M-V_Gibbs_energy_at_1_bar_kJ_per_mol": {"298 K": 43, "500 K": 9, "700 K": -25}, "D3(BJ)_dispersion's_part_of_PBE0's_value_kJ_per_mol": 16.6}, "the_broken_bond_in_PBE0-D3(BJ)": {"ligand": "NMe3", "distances_Å": {"Ge–N": 2.131}, "bond_order": 0.41, "relaxed_force_constant_N_per_m": 94, "ligand's_intrinsic_charge_e": 0.31, "ligand's_Bader_charge_e": 0.21, "electronic_energy_to_part_the_unrelaxed_fragments_kJ_per_mol": 192, "their_relaxation_afterwards_kJ_per_mol": {"the rest": -89, "the ligand": -6}}, "ceilings_on_the_rate": {"method": "A rough ceiling, as no path was searched: the equilibrium constant, times the rate at which the two products would rejoin if every collision of hard spheres 5 Å across did so, and at most kT/h. A barrier to rejoining, a change of spin or the need to line up makes the real rate lower, perhaps by powers of ten. It's the forward rate alone, in the high-pressure limit, so a small molecule at a reactor's pressure can be far slower, and a surface far faster. The rates aren't checked against measurements, and an error of 10 kJ/mol changes one 8-fold at 300 °C. The methods share their entropies, whose error can be tenfold too, and isn't in the spread.", "200 °C": {"log10_of_the_rate_per_s": {"ωB97M-V": 8.3, "PBE0-D3(BJ)": 9.2, "r²SCAN-D4": 8.0, "ωB97M(2)": 8.4, "CCSD(T)": 8.3}, "spread_across_methods_in_powers_of_ten": 1.2, "in_ωB97M-V": {"set_by": "the products' parting", "ΔH_kJ_per_mol": 92, "log10_of_the_prefactor_of_exp(−ΔH/RT)_per_s": 18.4}}, "300 °C": {"log10_of_the_rate_per_s": {"ωB97M-V": 10.1, "PBE0-D3(BJ)": 10.8, "r²SCAN-D4": 9.8, "ωB97M(2)": 10.1, "CCSD(T)": 10.0}, "spread_across_methods_in_powers_of_ten": 1.0, "in_ωB97M-V": {"set_by": "the products' parting", "ΔH_kJ_per_mol": 90, "log10_of_the_prefactor_of_exp(−ΔH/RT)_per_s": 18.3}}, "400 °C": {"log10_of_the_rate_per_s": {"ωB97M-V": 11.3, "PBE0-D3(BJ)": 11.9, "r²SCAN-D4": 11.1, "ωB97M(2)": 11.3, "CCSD(T)": 11.3}, "spread_across_methods_in_powers_of_ten": 0.8, "in_ωB97M-V": {"set_by": "the products' parting", "ΔH_kJ_per_mol": 88, "log10_of_the_prefactor_of_exp(−ΔH/RT)_per_s": 18.2}}}, "species": [{"species": "GeF4(NMe3)", "name": "tetrafluoro(trimethylamine)germanium", "formula": "C3H9F4GeN", "spin": "singlet", "starts_relaxed": {"by the learned potential": 40, "by DFT, until clearly higher": 1}, "in_PBE0-D3(BJ)": {"bonds_to_the_centre": [{"ligand": "F", "count": 4, "distances_Å": {"Ge–F": 1.728}, "bond_order": 0.63, "relaxed_force_constant_N_per_m": 405, "ligand's_intrinsic_charge_e": -0.55}, {"ligand": "NMe3", "count": 1, "distances_Å": {"Ge–N": 2.131}, "bond_order": 0.41, "relaxed_force_constant_N_per_m": 94, "ligand's_intrinsic_charge_e": 0.31}], "angles_degrees": {"F–Ge–F": [95, 119], "F–Ge–N": [85, 180]}, "centre's_charge_e": {"intrinsic": 1.89, "Bader": 2.68}, "dipole_moment_D": 6.91, "highest_filled_level_eV": -9.29, "orbital_gap_eV": 8.55, "zero_point_energy_kJ_per_mol": 353.2, "entropy_at_298_K_J_per_mol_K": 421, "strongest_harmonic_infrared_bands_[cm⁻¹,km/mol]": [[330, 123], [711, 244], [716, 109], [1034, 41], [3053, 84]], "atoms_Å": "Ge 0.000 0.000 0.000; F 0.980 -0.120 1.418; F -0.929 -1.411 0.336; F -1.352 1.076 -0.001; F 0.620 -0.580 -1.506; C 0.693 2.349 -1.678; N 1.149 1.746 -0.415; C 2.572 1.384 -0.533; C 0.983 2.718 0.678; H 0.818 1.631 -2.485; H -0.357 2.617 -1.590; H 1.283 3.245 -1.889; H 2.694 0.667 -1.340; H 3.160 2.281 -0.747; H 2.909 0.941 0.401; H 1.573 3.614 0.464; H -0.068 2.986 0.764; H 1.321 2.273 1.611"}}, {"species": "GeF4", "name": "germanium tetrafluoride", "formula": "F4Ge", "spin": "singlet", "starts_relaxed": {"by the learned potential": 16, "by DFT, until clearly higher": 3}, "in_PBE0-D3(BJ)": {"bonds_to_the_centre": [{"ligand": "F", "count": 4, "distances_Å": {"Ge–F": 1.686}, "bond_order": 0.72, "relaxed_force_constant_N_per_m": 540, "ligand's_intrinsic_charge_e": -0.51}], "angles_degrees": {"F–Ge–F": [109]}, "centre's_charge_e": {"intrinsic": 2.05, "Bader": 2.73}, "dipole_moment_D": 0.0, "highest_filled_level_eV": -12.75, "orbital_gap_eV": 10.66, "zero_point_energy_kJ_per_mol": 25.7, "entropy_at_298_K_J_per_mol_K": 303, "strongest_harmonic_infrared_bands_[cm⁻¹,km/mol]": [[265, 124], [795, 334]], "atoms_Å": "Ge 0.000 0.000 0.000; F 1.228 -0.919 -0.701; F 0.504 1.603 0.133; F -0.352 -0.608 1.533; F -1.380 -0.076 -0.965"}}, {"species": "NMe3", "name": "trimethylamine", "formula": "C3H9N", "smiles": "CN(C)C", "spin": "singlet"}], "run_times": ["search over shapes, conformers and spins, with the learned potential OrbMol-v2, 3 runs (5 to 18 atoms): 15 to 136 s each on 4 vCPUs (AMD EPYC).", "PBE0-D3(BJ) relaxations and vibrations, in the DFT code (18 atoms): 166 s on 8 vCPUs (AMD EPYC).", "single points in four functionals, with PBE0's charges and bond orders, in the DFT code (18 atoms): 107 s on 8 vCPUs (AMD EPYC).", "PBE0-D3(BJ) relaxations and vibrations, in the DFT code, 2 runs (5 to 13 atoms): 19 to 91 s each on 4 vCPUs (AMD EPYC).", "single points in four functionals, with PBE0's charges and bond orders, in the DFT code, 2 runs (5 to 13 atoms): 18 to 40 s each on 4 vCPUs (AMD EPYC).", "CCSD(T) in a triple-zeta basis, and MP2 in a quadruple-zeta one, in the DFT code (18 atoms): 446 s on 16 vCPUs (AMD EPYC).", "CCSD(T) in a triple-zeta basis, and MP2 in a quadruple-zeta one, in the DFT code, 2 runs (5 to 13 atoms): 12 to 22 s each on 8 vCPUs (AMD EPYC).", "PBE0-D3(BJ) single points of the two unrelaxed fragments, in the DFT code (5 atoms): 11 s on 4 vCPUs (AMD EPYC)."]}